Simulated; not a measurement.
{"formula": "KCoFe2Br8", "space_group": "P1", "property": "relaxed structure and formation energy", "method": {"name": "r²SCAN+U+rVV10 (U = 2.3 eV on Co and 2.5 eV on Fe)", "program": "dft", "known_error": "On oxides and halides with a U in our tests, it missed measured formation enthalpies by 0.03 eV per atom and volumes by 2% on average. Its competing phases and elements may have used any of our builds. Put on one zero, their energies agreed within 0.13 meV per atom in nine of ten, but about one magnetic run in fifty ended in another state."}, "notes": ["A learned potential took the relaxation's first steps, and DFT finished it. No distortion of lower symmetry was looked for, except any that an order of spins or orbitals brings, so the crystal may be unstable against one.", "The hull is built from a list of measured and predicted phases of these elements, in the same method. Most of those were relaxed by a learned potential and then loosely by DFT, which in a few left the potential's cell as it was.", "The energies of the metals with a U, and of O₂, F₂ and Cl₂, each have a shift that is fitted to measured formation enthalpies.", "A label such as Fe1 counts that element's sites, in the structure's order.", "The formation energy is relative to bcc K, Co's fitted energy, Fe's fitted energy and solid Br₂.", "Our list of phases has no other structure of this formula, so none was compared.", "In our tests on five chlorides and bromides, the gap in r²SCAN with a U was up to 1.5 eV too narrow.", "r²SCAN+U+rVV10 can choose the wrong magnetic order, or give one to a crystal that really has none.", "With a U, an order of the d orbitals can distort a crystal far more than it really does."], "caution": "Some of these results are doubtful; see the notes after them.", "structure": {"cell": {"a": 6.424, "b": 6.482, "c": 9.311, "alpha": 84.05, "beta": 84.71, "gamma": 70.3}, "sites": [["K", "1a", 0, 0, 0], ["Co", "1a", 0.9634, 0.0342, 0.5175], ["Fe", "1a", 0.3575, 0.4299, 0.2954], ["Fe", "1a", 0.6001, 0.6679, 0.7268], ["Br", "1a", 0.1886, 0.7559, 0.7085], ["Br", "1a", 0.215, 0.2791, 0.5077], ["Br", "1a", 0.2449, 0.819, 0.3056], ["Br", "1a", 0.2581, 0.3673, 0.0744], ["Br", "1a", 0.6271, 0.7594, 0.9657], ["Br", "1a", 0.717, 0.2574, 0.7175], ["Br", "1a", 0.7311, 0.8009, 0.4912], ["Br", "1a", 0.7518, 0.3053, 0.2958]], "relaxed_in": "r²SCAN+U+rVV10 (U = 2.3 eV on Co and 2.5 eV on Fe)", "before_relaxation": {"source": "a calculated one from the Alexandria database", "space_group": "C2/m", "cell": {"a": 10.994, "b": 7.5, "c": 9.567, "beta": 95.49}, "sites": [["K", "2a", 0, 0, 0], ["Co", "2c", 0, 0, 0.5], ["Fe", "4i", 0.3781, 0, 0.7084], ["Br", "4i", 0.2324, 0, 0.5088], ["Br", "4i", 0.3041, 0, 0.9308], ["Br", "8j", 0.0111, 0.2426, 0.6995]]}}, "values": {"formation_energy_eV_per_atom": -0.863, "energy_above_hull_meV_per_atom": 79, "band_gap_eV": 0.91, "gap_is_direct": true, "least_direct_gap_eV": 0.91, "density_g_per_cm3": 3.89, "volume_Å3_per_atom": 30.2, "magnetic_order": "ferrimagnetic", "kind_of_order_is_decided_in_this_method": true, "net_moment_μB_per_formula_unit": 6.0, "dimensions_of_bonding": 3, "is_polar": true, "nearest_neighbours_Å": {"Fe–Br": 2.32, "Co–Br": 2.5, "K–Br": 3.21}, "neighbours": {"K": "8 Br at 3.21 to 3.88 Å [2 more Br at 4.58 to 4.68 Å]", "Co": "6 Br at 2.50 to 2.71 Å [CoBr₆ octahedron, angles 84 to 97°]", "Fe1": "4 Br (1 at 2.32, 1 at 2.36 and 2 at 2.39 Å) [FeBr₄ tetrahedron, angles 105 to 118°]", "Fe2": "4 Br at 2.40 to 2.53 Å [FeBr₄, with angles of 98 to 130°]", "Br1, Br3, Br6 and Br8": "1 Fe at 2.39 to 2.53 Å, 1 Co at 2.56 to 2.71 Å (Fe–Br–Co 121 to 126°) and 1 K at 3.21 to 3.50 Å", "Br2 and Br7": "1 Fe at 2.36 to 2.45 Å and 1 Co at 2.50 to 2.61 Å (Fe–Br–Co 112 to 126°)", "Br4": "1 Fe at 2.32 Å and 2 K at 3.48 and 3.88 Å", "Br5": "1 Fe at 2.40 Å and 2 K at 3.32 and 3.79 Å"}, "lowest_mixture_of_other_formulas": [{"formula": "KFeBr4", "space_group": "Pnna", "share_of_atoms": 0.5, "formation_energy_eV_per_atom": -1.126, "structure_is_by_analogy": true}, {"formula": "CoBr2", "space_group": "P-3m1", "share_of_atoms": 0.25, "formation_energy_eV_per_atom": -0.679, "structure_is_from": "the Materials Project"}, {"formula": "FeBr2", "space_group": "P-3m1", "share_of_atoms": 0.25, "formation_energy_eV_per_atom": -0.838, "structure_is_from": "the Materials Project"}], "energy_above_that_mixture_meV_per_atom": 79}, "notes_on_the_results": {"notes": ["The crystal's relaxation began in space group C2/m with 12 atoms in the primitive cell, and didn't keep that symmetry.", "Through its 6 Br, Co shares corners with 6 Fe. Through its 4 Br, each Fe shares corners with 3 Co. That count leaves out K.", "Occupations of the d shells' natural orbitals, out of 1 for each spin, with U = 2.3 eV on Co and 2.5 eV on Fe: Co, majority 1.00 × 3, 0.99 × 2 and minority 1.00, 0.99, 0.16, 0.14, 0.04; Fe2, majority 1.00 × 4, 0.99 and minority 0.99, 0.12, 0.09, 0.06, 0.05; Fe1, majority 1.00 × 5 and minority 0.27, 0.26, 0.25, 0.14, 0.12.", "The electrons with a U may settle in several states, and this is the lowest that a search found in this cell. The orbitals with a U have less symmetry than the starting structure, and the atoms were free to follow.", "The band gap is direct, at the zone-boundary point k = (0, 0.5, 0.5). Both edges of the gap belong to the minority spin. Here k is in the reciprocal axes of the conventional cell."]}, "run_times": {"relaxation_and_ground_state": ["The learned potential PET-OMat, first guess at the structure, which DFT may not use (12 atoms): 10 s on 4 vCPUs (Intel Xeon).", "r²SCAN+U+rVV10 single point, 4 runs (12 atoms, spin-polarised): from 26 s to 1.8 min (both of those: 18 k-points, light settings) on 4 vCPUs (Intel Xeon), summing to 3.7 min.", "r²SCAN+U+rVV10 single point, 72 runs: from 10 s (24 atoms, 40 k-points, spin-polarised, light settings) to 3.1 min (12 atoms, 120 k-points, spin-polarised) on 16 vCPUs, summing to 53 min.", "r²SCAN+U+rVV10 search for the lowest filling of the orbitals, 4 runs (12 atoms, spin-polarised, light settings): from 7.5 min (8 k-points) to 12 min (9 k-points) on 4 vCPUs (Intel Xeon), summing to 36 min.", "r²SCAN+U+rVV10 relaxation, 11 runs (spin-polarised): from 39 s (12 atoms, 60 k-points, 6 steps) to 7.5 min (24 atoms, 32 k-points, 7 steps) on 16 vCPUs, summing to 26 min.", "r²SCAN+U+rVV10 single point with band energies, 2 runs (12 atoms, 120 k-points, spin-polarised): 47 s (bands at 91 k-points) and 57 s (bands at 213 k-points) on 16 vCPUs (Intel Xeon).", "Together these used 24 vCPU-hours."]}}